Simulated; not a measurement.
{"step": "SiH3Cl* → SiH2Cl* + H*", "covered_by": "CH3*, 6 in the cell, or 4.8 a nm²", "face": "tetragonal WSi₂(112)", "about": "Part of a network of reactions for the thermal atomic layer deposition of WSi2 on itself. The slab was cut from the crystal at rev-vdW-DF2's lattice (a = 3.226, c = 7.858 Å), and is 8.4 Å thick, with its lowest 57% of atoms held and Si outermost. In rev-vdW-DF2 it had the lowest surface energy of 19 endings of 9 low-index faces that aren't polar, each in its smallest cell, at chemical potentials midway between those of the film's equilibria with its two neighbouring solids. In rev-vdW-DF2's tests of this slab with Cl, CO and an adatom, a finer k-mesh than the energies' moved an energy of adsorption by up to 0.005 eV (0.3%), a wider cell (where the site was the same) by 0.04 eV (2.4%), and more held layers by 0.09 eV (5.5%), where the percentages are of those energies' mean size. Its outer atoms shift off their symmetric places, in patterns that lie within 0.02 eV a cell of one another. The film is taken to be this form of the crystal, though it may grow in another, or be amorphous.", "method": "Plane-wave PAW DFT in our DFT code. rev-vdW-DF2 made the structures and vibrations, from starts that learned potentials proposed, and r²SCAN+rVV10, optB88-vdW and RPBE are single points on those structures. optB88-vdW is close kin to rev-vdW-DF2, so their agreement shows little. RPBE has no dispersion, so it binds large fragments too weakly, to the slab and to each other. A star marks what is adsorbed. Energies are electronic, with no zero-point energy unless they say so. PET-MAD ran with D3 dispersion. The slab is W24Si60, with its lowest 48 atoms held, in a cell of 1.24 nm² by 27.5 Å, with a dipole correction. Its k-mesh is 2×2 shifted for structures and 3×3 for energies, which are extrapolated from a Gaussian smearing of 0.2 eV. Each energy had a search for lower electronic states. rev-vdW-DF2's also tested for a magnet, and the other methods have spin only where it found one. In a bond or a structure the slab's atoms are marked (s) and the layer's (l), and z is from the slab's highest atom under the layer alone. Atoms count as bonded within 1.22 times the sum of their covalent radii plus 0.1 Å, and hollows of different stacking aren't told apart. Wavenumbers are with the slab held still, so by the reduced mass the stretch of a bond to one of its atoms is too low, by up to about half where that atom is much the lighter. The layer is held still too, so the stretch of a heavy atom's bond to one of its light atoms can be several times too low. The layer's copies are spectators, and whatever the equation names is added to them. Every structure has that same count, which stay whole on the slab but are arranged anew, and its energy is taken against the layer alone, as its own search arranged it, which needn't be the lowest way. What is added can squeeze the spectators into the rest of a small cell, which can cost more than on a wide face at this coverage. Only a metal atom that is added, bare or in a complex, may bond to spectators, and not if one of its ligands is their like. Any other bond to one counts as another species, and so as another step. Whether such a layer would form, or last at a process's temperature, isn't tested here. Each reactant and product is at its lowest found, in a cell of its own with the whole layer. But SiH3Cl* was sought by landing the free molecule, so a lower form may lie behind a barrier. A path may pass through such a form, and the values still count from the given one.", "the_layer_alone_in_rev-vdW-DF2": {"copies_by_their_bonds": {"C to 1 Si": 6}}, "search": "The learned potential PET-MAD began 18 scans and 40 guesses with the bonds half made, tried tops in 80 further arrangements of the spectators, and refined the lowest. DFT tried 3 of its lowest paths, and a lower one may exist. Moves between sites, of the spectators too, are taken to be faster than the step.", "known_errors": ["Against 15 barriers of small molecules on Ru, Rh, Ir and NiAl, derived from measurements (three are those of functionals that match molecular beams, one of them RPBE), the mean absolute error was 0.41 eV (46% of the mean size) in rev-vdW-DF2, 0.50 (55%) in r²SCAN+rVV10, 0.35 (39%) in optB88-vdW and 0.16 (18%) in RPBE. On average rev-vdW-DF2 put the 7 from the gas 0.56 eV (77%) too low, the 5 splittings on the surface 0.29 eV (31%) too low and the 3 recombinations 0.28 eV (22%) too high. In rev-vdW-DF2, 29 differences between them of over 0.2 eV (0.87 on average) were 58% off, and 86% had the right sign. So rev-vdW-DF2 missed our pass mark (0.2 eV and 25%, with differences under 50% off and 85% right in sign). RPBE met it. Trends between faces are barely tested. No measured case had a halogen, a precursor or a large ligand, or was on Mo or a silicide.", "That check is of clean faces. Among spectators only two values were checked, water's binding among O on Ru and CO's barrier to burning among O on Rh (with 0.44 of a layer, against the measured 0.5), and the mean absolute error was 0.18 eV (20% of the mean size) in rev-vdW-DF2, 0.33 (37%) in r²SCAN+rVV10, 0.18 (21%) in optB88-vdW and 0.27 (30%) in RPBE. These are too few for a pass.", "A lower arrangement may exist. A fragment that is no step's reactant has seldom had such a start.", "Of 161 random states and tops on covered faces, a search twice as long from another seed found one lower by over 0.1 eV for 29 (18%), by 1.12 eV at most, and only a higher one for 25. It found one for 1 of the 2 that had none.", "In 14 random cases with no spin in the narrower cells, VASP's r²SCAN+rVV10 gave the saddles' heights over their two ends within 0.008 eV of this program's on average (1.0% of their mean size), and 0.04 eV at worst."], "outcome": "The top is a saddle that was converged on DFT's forces, with a negative curvature along its mode. DFT relaxations from its two sides gave the structures before and after it. Those could stop at 0.05 eV/Å, so either may be a shelf and no true minimum.", "top_above_the_reactants_eV": {"covered": {"rev-vdW-DF2": 1.34, "r²SCAN+rVV10": 1.43, "optB88-vdW": 1.35, "RPBE": 1.94, "range": "0.60 eV, 40% of their mean size (0.09 eV without RPBE)"}, "clean": {"rev-vdW-DF2": 0.29, "r²SCAN+rVV10": 0.32, "optB88-vdW": 0.38, "RPBE": 0.31}}, "top_above_the_free_molecule_eV": {"covered": {"rev-vdW-DF2": 1.11, "r²SCAN+rVV10": 1.18, "optB88-vdW": 1.03, "RPBE": 2.13, "range": "1.10 eV, 81% of their mean size (0.15 eV without RPBE)", "signs": "agree"}, "clean": {"rev-vdW-DF2": -0.04, "r²SCAN+rVV10": -0.02, "optB88-vdW": -0.01, "RPBE": 0.46}}, "top_above_the_products_eV": {"covered": {"rev-vdW-DF2": 1.57, "r²SCAN+rVV10": 1.77, "optB88-vdW": 1.53, "RPBE": 1.3, "range": "0.47 eV, 30% of their mean size (0.24 eV without RPBE)"}, "clean": {"rev-vdW-DF2": 1.47, "r²SCAN+rVV10": 1.68, "optB88-vdW": 1.54, "RPBE": 1.5}}, "reaction_energy_eV": {"covered": {"rev-vdW-DF2": -0.24, "r²SCAN+rVV10": -0.34, "optB88-vdW": -0.18, "RPBE": 0.64, "range": "0.98 eV, 280% of their mean size (0.16 eV without RPBE)", "signs": "differ, but only by RPBE's"}, "clean": {"rev-vdW-DF2": -1.18, "r²SCAN+rVV10": -1.35, "optB88-vdW": -1.16, "RPBE": -1.19}}, "rise_of_the_top_from_the_clean_face_eV": {"rev-vdW-DF2": 1.15, "r²SCAN+rVV10": 1.21, "optB88-vdW": 1.05, "RPBE": 1.67, "range": "0.62 eV, 49% of their mean size (0.16 eV without RPBE)", "signs": "agree"}, "rates": {"about": "By transition-state theory, at kT/h over the highest in free energy of the top and the two sides, with no tunnelling, diffusion or count of equivalent paths. Where two fragments meet, a constant is per site, and is to be multiplied by both coverages. The adsorbate's atoms vibrate harmonically on a rigid slab, with imaginary modes and those under 50 cm⁻¹ raised to that, which understates the entropy of what is loosely bound. They leave out the layer's own vibrations and the entropy of its arrangements.", "°C": [200, 300, 400], "forward": {"rev-vdW-DF2_zero_point_change_to_the_top_eV": -0.12, "rev-vdW-DF2_prefactor_over_the_top_at_300_°C_per_s": "9.3e+11", "log10_rate_constant_per_s": {"rev-vdW-DF2": [-1.0, 1.3, 2.9], "r²SCAN+rVV10": [-2.1, 0.4, 2.2], "optB88-vdW": [-1.2, 1.2, 2.8], "RPBE": [-7.5, -4.0, -1.6], "range": [6.5, 5.3, 4.5], "range_without_RPBE": [1.1, 0.9, 0.7]}}, "backward": {"rev-vdW-DF2_zero_point_change_to_the_top_eV": -0.08, "rev-vdW-DF2_prefactor_over_the_top_at_300_°C_per_s": "2.0e+13", "log10_rate_constant_per_s": {"rev-vdW-DF2": [-2.7, 0.2, 2.2], "r²SCAN+rVV10": [-4.8, -1.5, 0.7], "optB88-vdW": [-2.2, 0.6, 2.5], "RPBE": [0.3, 2.6, 4.3], "range": [5.1, 4.1, 3.6], "range_without_RPBE": [2.6, 2.1, 1.8]}}, "from_the_gas": {"about": "Of an ideal gas that is trapped at every collision, and then either leaves or takes this step, on 15 sites a nm². It assumes a free way to where the path begins, which may be a ready hole in the layer, so the real chance may be orders of magnitude lower.", "collisions_per_site_and_s_at_10_Pa": [9900.0, 9000.0, 8300.0], "log10_chance_per_collision_if_the_way_in_is_free": {"rev-vdW-DF2": [-14.5, -12.4, -10.9], "r²SCAN+rVV10": [-15.3, -13.1, -11.5], "optB88-vdW": [-13.7, -11.8, -10.4], "RPBE": [-25.4, -21.4, -18.6], "range": [11.7, 9.6, 8.2], "range_without_RPBE": [1.6, 1.3, 1.1]}}}, "in_rev-vdW-DF2": {"apart": {"SiH3Cl*": "it lies clear of the slab", "H*": "H to 1 W", "SiH2Cl*": "Si to 1 Si and 1 W"}, "along_the_path": {"before": {"eV_against_the_top_on_the_structures_mesh": -0.55, "parting_Si1–H4_Å": 1.49, "bonded": "no bond to the slab"}, "top": {"eV_against_the_top_on_the_structures_mesh": 0.0, "parting_Si1–H4_Å": 1.81, "bonded": "Si to 1 Si; H to 1 Si"}, "after": {"eV_against_the_top_on_the_structures_mesh": -1.22, "parting_Si1–H4_Å": 3.46, "bonded": "Si to 1 Si; H to 1 W"}}, "at_the_top": {"bonds_to_the_slab_Å": {"Si1–Si(s)": [2.48], "H4–Si(s)": [1.76]}, "own_bonds_Å": {"Si1–H2": 1.49, "Si1–H3": 1.5, "Si1–H4": 1.81, "Si1–Cl5": 2.12}, "bader_charge_e": -0.36, "bader_charges_e": {"Si1": 2.11, "H2": -0.64, "H3": -0.63, "H4": -0.45, "Cl5": -0.75}, "work_function_eV": {"the_layer_alone": 4.12, "with_it": 4.47}, "wavenumbers_cm-1": "666i 37 60 107 120 259 368 453 562 688 753 862 1180 2096 2156", "to_the_nearest_spectators_Å": ["H2–H(l) 2.43", "Si1–H(l) 2.94", "Cl5–H(l) 3.04"], "structure_Å": "Si1 0.00 0.00 2.02; H2 1.46 -0.15 1.78; H3 -0.30 1.25 2.79; H4 -0.81 -0.97 0.73; Cl5 -0.50 -1.55 3.37; Si(s) -1.00 0.51 -0.18; H(l) 2.53 -2.26 2.33; H(l) -2.87 -0.55 2.30; H(l) -2.75 -3.32 2.35"}}, "notes": ["On the clean face, the saddle's mode hardly changes the reacting Si–H distance, so it's mainly another motion, such as a turn, a slide or an approach to the slab.", "The two faces' tops are bound in unlike ways, so their difference includes a change of path.", "In RPBE the reactant lies above the free molecule at this structure, so barriers and rates from that state mean little there."], "notes_on_the_results": {"doubts": ["SiH2Cl*, with the layer, moves an atom of the slab by about 0.98 Å, so it doesn't simply lie on the face as that was cut.", "The top, with the layer, moves an atom of the slab by about 0.85 Å, so it doesn't simply lie on the face as that was cut."]}, "run_times": ["a search for a fragment's layers with the learned potential PET-MAD (156 atoms): 7,983 s on 16 vCPUs (AMD EPYC).", "anneals by molecular dynamics, and relaxations with a learned potential, and not DFT (108 atoms): 103 s on one shared H100.", "relaxations with a learned potential, and not DFT (108 atoms): 1 s on one shared H100.", "rev-vdW-DF2 relaxation of a slab in our DFT code, 2 runs (108 atoms): 119 to 147 s each on 16 vCPUs (AMD EPYC, Intel Xeon).", "rev-vdW-DF2 single point on a slab in our DFT code, with a search for lower electronic states, 4 runs (108 to 113 atoms): 53 to 395 s each on 16 vCPUs (AMD EPYC, Intel Xeon).", "a search for a fragment's poses with the learned potential PET-MAD (89 atoms): 133 s on 16 vCPUs (AMD EPYC).", "a search for a step's saddles with the learned potential PET-MAD, 2 runs (89 to 113 atoms): 1,253 to 1,341 s each on 16 vCPUs (AMD EPYC, Intel Xeon).", "a search for a fragment's poses among spectators with the learned potential PET-MAD (113 atoms): 341 s on 16 vCPUs (AMD EPYC).", "rev-vdW-DF2 search for a saddle and its ends in our DFT code, with the learned potential PET-MAD choosing the steps (113 atoms): 1,114 s on 16 vCPUs (AMD EPYC).", "r²SCAN+rVV10 single point on a slab in our DFT code, with a search for lower electronic states, 2 runs (108 to 113 atoms): 135 to 257 s each on 16 vCPUs (AMD EPYC, Intel Xeon).", "optB88-vdW single point on a slab in our DFT code, with a search for lower electronic states, 2 runs (108 to 113 atoms): 39 to 70 s each on 16 vCPUs (AMD EPYC, Intel Xeon).", "RPBE single point on a slab in our DFT code, with a search for lower electronic states, 2 runs (108 to 113 atoms): 44 to 142 s each on 16 vCPUs (Intel Xeon).", "rev-vdW-DF2 force constants of an adsorbate by finite differences in our DFT code (113 atoms): 600 s on 16 vCPUs (Intel Xeon)."]}